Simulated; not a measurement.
{"formula": "Au7In2Ga2", "space_group": "C2/m", "property": "optical response and colour of a metal", "method": {"name": "r²SCAN", "program": "dft", "known_error": "In our tests on 21 metals, its reflectance near 633 nm missed the measured one by 4 percentage points in the median, but by 19 to 28 in copper, TiN and AuAl₂, and in an earlier test by 38 in VN."}, "notes": ["The spectrum is that of independent particles, without local fields or spin–orbit coupling. The free electrons' damping isn't calculated, but taken as 0.1 eV. The transitions between bands are smeared by 0.1 eV, and their lifetimes, which would smooth peaks and dips, are left out.", "A reflectance is a flat surface's at normal incidence, and the colour is that of its mirror reflection in daylight. They and ε are means over polarisations. The film is free-standing and has that mean ε, and the sunlight is AM1.5G. The sphere is far smaller than the wavelength, and a value for a range is a mean over photon energy.", "r²SCAN puts the filled d bands of Au too high, so any transitions from them begin too low, in a true metal by some tenths of an eV.", "The lowest plasmon is taken as the first energy at which ε₁ rises through zero with an ε₂ under 2, or under 5 if that zero is sharp. The strongest peak of energy loss can lie far higher. Over 8 eV ε₁ often grazes zero, so the plasmon can be many eV wide, and another zero could have counted. Its energy hasn't been tested against measurement."], "structure": {"cell": {"a": 12.432, "b": 8.882, "c": 4.16, "beta": 107.05}, "sites": [["Au", "2a", 0, 0, 0], ["Au", "4i", 0.4145, 0, 0.6596], ["Au", "8j", 0.1697, 0.2198, 0.1697], ["In", "4h", 0, 0.2193, 0.5], ["Ga", "4i", 0.2836, 0, 0.0374]], "relaxed_in": "r²SCAN", "starting_structure": "a calculated one from the Alexandria database"}, "values": {"unscreened_plasma_energy_of_free_electrons_eV": 5.68, "least_unscreened_plasma_energy_over_polarisations_eV": 4.64, "polarisation_of_plasmon_and_onset": "in the direction in which the crystal conducts best", "lowest_plasmon_eV": 10.53, "interband_onset_eV": null, "reflectance_percent": {"450 nm": 73, "550 nm": 72, "633 nm": 73, "650 nm": 74}, "permittivity_at_633_nm": {"ε1": -17, "ε2": 20}, "interband_ε2": {"0.5 eV": 124, "0.75 eV": 90, "1 eV": 57, "1.25 eV": 42, "1.5 eV": 29, "2 eV": 19, "3 eV": 7.9, "5 eV": 4.2}, "plasmonic_quality_−ε1/ε2_at_633_nm": 0.86, "colour_CIELAB": {"L*": 88, "a*": 1, "b*": 0, "C*": 1}, "sunlight_absorbed_by_an_opaque_piece_percent": 24, "daylight_through_a_10_nm_film_percent": 21, "width_of_hyperbolic_range_eV": 0.0, "absorption_of_a_small_sphere_in_water_um2_per_um3": {"400 to 700 nm": 13, "700 to 1350 nm": 2.6}, "mean_interband_ε2_from_800_to_2500_nm": 65}, "ground_state": {"method": "r²SCAN", "program": "dft", "energy_above_hull_meV_per_atom": 15, "magnetic_order": "none"}, "notes_on_the_results": {"notes": ["The free electrons' plasma energy is 5.68 eV (6.9 at 29° from c, 5.3 along b and 4.6 at 46° from a). The plasmon is given for light polarised in the direction in which the crystal conducts best. With the transitions between bands, the lowest plasmon lies at 10.53 eV, where that polarisation's ε₁ rises through zero and ε₂, with the free electrons' part, is 1.6.", "For light polarised in the direction in which the crystal conducts best, the ε₂ of the transitions between bands is already over 1 at 0.3 eV, the lowest energy that is looked at, so no onset is given. A clear window, in which it stays under 1 just above the plasmon, is looked for only where the plasmon lies under 5 eV.", "At 633 nm, by axis, ε is −20 + 16i at 29° from a, −20 + 21i along b and −12 + 22i at 46° from c. Depending on the polarisation, the reflectance runs from 67 to 77%, a contrast of 10 points.", "The absorption of a small sphere of it in water has no strong, clear peak between 0.5 and 5 eV, but rises to 109 μm² per μm³ by 5 eV. The sphere's plasmon needs ε₁ near −3.5 and a small ε₂."]}, "run_times": {"this_property": ["r²SCAN single point with independent-particle optics (11 atoms, 288 k-points, 72-point k-mesh for the optics, 159 bands, k·p interpolation between the k-points): 43 s on 16 vCPUs (AMD EPYC)."]}}